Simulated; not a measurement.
{"case": "H as an interstitial at the interface of PtSi(110) on Si₀.₅Ge₀.₅(111)", "method": "The results below are calculated by density functional theory, and not measured. Each follows the name of its functional. The learned potential PET-MAD relaxed 376 starting structures. From its lowest, the roomiest holes and displacements of the best, r²SCAN in our DFT code (PAW, 500 eV, Gaussian smearing of 0.1 eV) relaxed 33 to 0.02 eV/Å on a shifted 3×2 k-mesh, and gave the listed sites' values on 6×4. The slab has a dipole correction. Its two ends are held, at the distance that PET-MAD's relaxation or else the clean cell gave, unless r²SCAN's stress across it was over 0.3 GPa and so reset that. HSE06, also in our DFT code, ran on the whole cell at r²SCAN's structures. Its value is its difference from r²SCAN on 3×2, added to r²SCAN's. Taking that on 2×1 instead moves the energies and shifts that are given by up to 0.05 eV. For 2 of HSE06's sites our DFT code warned that a state with a gap or unpaired electrons might lie lower, which wasn't pursued. Band edges are the bulk crystal's in the same functional, placed in the cell by the potential at its atoms. For the lower density, only each region's lowest site, and any undistorted rival of a distorted one, were relaxed again by r²SCAN in a wider cell, with spin where they had it and values on 3×3. The meshes leave a change of under about 0.03 eV between the densities unresolved. A site has spin only where a moment is given. Nothing has spin–orbit coupling.", "check_against_measurements": "This method failed its check against measurements: r²SCAN missed 14 segregation and partition energies at silicides and germanides by 0.46 eV (root mean square), against 0.28 eV for guessing zero, though nearly all of those rest on one study each and about half weren't at equilibrium. Its shifts at the lowest site missed 22 measured changes in the effective barrier, mostly at unknown densities of dopant, by 0.26 eV, against 0.29 eV for guessing no change, and had the right sign for only 11 of the 15 that were 0.1 eV or more. No measurement tested the segregation energy from the semiconductor's interior, which site is lowest, the barriers themselves, or any value in HSE06 or at the lower density.", "numerical_checks": "In 24 cases at contacts, r²SCAN single points in VASP came within 0.08 eV of our DFT code's for one segregation energy each and any shift, and a finer k-mesh moved those by up to 0.04 eV. A longer search found no lower site for that energy but for a form of Se in Si that only a dense sheet can take. A slab thinner by a fifth moved four dopants' energies at one contact by up to 0.07 eV from the semiconductor's interior and 0.13 eV from the metal's.", "limits": "This is one ordered interface at 0 K, with one dopant atom in each cell. It has no steps, dislocations, vacancies, clusters or second phases, which can dominate a real sample, and nothing tests whether so much of the dopant would dissolve.", "interface": "Calculated figures here are r²SCAN's, unless another method is named. PtSi (MnP type, space group Pnma, with a = 5.61, b = 3.61 and c = 5.95 Å before straining) is laid with its (110) face on Si₀.₅Ge₀.₅(111), and its [0 0 1] direction along the semiconductor's [0 1 −1]. The semiconductor has r²SCAN's own lattice, and the contact is strained to fit it, by −1.0% along that direction and +1.8% across it. This orientation was picked because it fits a small cell, and needn't be the one in which a real film grows. The SiGe is an ordered stand-in for the random alloy, in which every atom has two Si and two Ge neighbours. The Si₀.₅Ge₀.₅ ends in a plane of 3 Ge and 3 Si. The next plane has 3 Si, and the one over it 2 Pt and 1 Si. At the interface, 3 Si lie off the contact's own sites, and are counted with it. The bonds from the semiconductor to the contact, up to 1.2 times the sum of the covalent radii, are 2 Ge–Si of 2.42 to 2.43 Å, 2 Si–Si of 2.32 to 2.33 Å, 1 Si–Pt of 2.40 Å and 1 Ge–Pt of 2.54 Å. The slab has 30 Å of the semiconductor under 16 Å of the contact. The contact's far face is held on the strained crystal's sites, and is bare. Hydrogen closes every bond of the semiconductor's far face. In r²SCAN the Fermi level lies in or close to the valence band, so carriers bend the bands, by 0.10 eV between a depth of 8 Å and where the barrier is read. The learned potential PET-MAD searched over where each crystal ends and how the two lie, with single atoms of Pt and Si added or removed, and r²SCAN relaxed 10 of its lowest structures. The lowest of those was taken. Short anneals with that potential then found no lower arrangement of the same atoms. The search may have missed a lower structure, and kept only abrupt ones, so any mixing or further reaction of the two crystals is left out. The structure wasn't compared with a measured one.", "definitions": "The segregation energy is that of the cell with H on the lowest site found at the interface, less that with it on the lowest found in one side's interior, both as an interstitial. It is negative where the dopant prefers the interface, which reaches from about 3.2 Å under the boundary to 3.7 Å over it. The boundary is the height at which Si₀.₅Ge₀.₅, below, meets PtSi. The energies in sites count from that lowest site at the interface. Every cell is neutral and has one dopant, so in an interior too the dopants form a sheet. Its carriers can pass to the other side, 1 to 2 nm away, so that reference isn't a bulk crystal's at a set Fermi level. The shift is the doped cell's barrier for electrons less the clean cell's, from the electrostatic potential at the deep atoms of each side, so that it includes any band bending in the first 1 to 2 nm. The barrier for holes changes by as much the other way. A barrier lies between the Fermi level and a band edge of bulk Si₀.₅Ge₀.₅, and is negative where the Fermi level is in that band. H was also tried in place of Ge, Pt or Si, with DFT only where the potential put that near the lowest. Sites that replace different atoms are compared at the chemical potentials that the crystals Si, Ge and PtSi set.", "warnings": ["Some of these results are doubtful; see the notes after them."], "dopant_density_in_1e14_per_cm2": 1.25, "segregation_energy_eV": {"from the interior of Si₀.₅Ge₀.₅": {"r2SCAN": -1.58, "HSE06": -1.65}, "from the interior of PtSi": {"r2SCAN": -1.5, "HSE06": -1.58}}, "electron_barrier_shift_eV": {"r2SCAN": 0.0, "HSE06": 0.0}, "lowest_site_at_the_interface": {"relaxed_in": "r2SCAN", "place": "the interface", "sort": "as an interstitial", "height_over_the_boundary_A": 1.4, "neighbours": "2 Pt at 1.75 to 1.86 Å"}, "partition_energy_eV": {"inside PtSi less inside Si₀.₅Ge₀.₅": {"r2SCAN": -0.08, "HSE06": -0.07}}, "barriers_eV": {"r2SCAN": {"clean": {"for electrons": 0.67, "for holes": -0.08}, "doped": {"for electrons": 0.67, "for holes": -0.08}}, "HSE06": {"clean": {"for electrons": 0.99, "for holes": -0.07}, "doped": {"for electrons": 0.99, "for holes": -0.07}}}, "at_a_lower_density_in_r2SCAN": {"dopant_density_in_1e14_per_cm2": 0.63, "segregation_energy_eV": {"from the interior of Si₀.₅Ge₀.₅": -1.44, "from the interior of PtSi": -1.57}, "electron_barrier_shift_eV": 0.0, "neighbours_at_the_interface": "2 Pt at 1.75 to 1.86 Å"}, "over_all_sorts_of_site_in_r2SCAN": {"lowest_sort": {"at the interface": "as an interstitial", "inside Si₀.₅Ge₀.₅": "as an interstitial", "inside PtSi": "in place of Si"}, "segregation_energy_eV": {"from the interior of Si₀.₅Ge₀.₅": -1.58, "from the interior of PtSi": -0.98}, "electron_barrier_shift_eV": 0.0}, "sites": [{"relaxed_in": "r2SCAN", "place": "the interior of Si₀.₅Ge₀.₅", "sort": "as an interstitial", "height_over_the_boundary_A": -15.9, "neighbours": "2 Si at 1.62 to 1.63 Å", "counts_as_the_interface": false, "energy_eV": {"r2SCAN": 1.6}, "raises_the_upper_ends_levels_against_the_lowers_by_eV": {"r2SCAN": 0.71}}, {"relaxed_in": "r2SCAN", "place": "the interior of Si₀.₅Ge₀.₅", "sort": "as an interstitial", "height_over_the_boundary_A": -14.4, "neighbours": "1 Si at 1.60 Å and 1 Ge at 1.67 Å", "counts_as_the_interface": false, "energy_eV": {"r2SCAN": 1.58, "HSE06": 1.65}, "raises_the_upper_ends_levels_against_the_lowers_by_eV": {"r2SCAN": 0.66}}, {"relaxed_in": "r2SCAN", "place": "the interface", "sort": "as an interstitial", "height_over_the_boundary_A": 0.3, "neighbours": "1 Ge at 1.67 Å and 1 Pt at 1.74 Å", "counts_as_the_interface": true, "energy_eV": {"r2SCAN": 0.38}, "electron_barrier_shift_eV": {"r2SCAN": -0.01}}, {"relaxed_in": "r2SCAN", "place": "the interface", "sort": "as an interstitial", "height_over_the_boundary_A": 0.7, "neighbours": "2 Si at 1.59 to 1.62 Å", "counts_as_the_interface": true, "energy_eV": {"r2SCAN": 0.34}, "electron_barrier_shift_eV": {"r2SCAN": 0.0}}, {"relaxed_in": "r2SCAN", "place": "the interface", "sort": "as an interstitial", "height_over_the_boundary_A": 0.8, "neighbours": "1 Si at 1.49 Å", "largest_move_of_another_atom_A": 0.7, "counts_as_the_interface": true, "energy_eV": {"r2SCAN": 0.36}, "electron_barrier_shift_eV": {"r2SCAN": -0.01}}, {"relaxed_in": "r2SCAN", "place": "the interface", "sort": "as an interstitial", "height_over_the_boundary_A": 1.4, "neighbours": "2 Pt at 1.75 to 1.86 Å", "counts_as_the_interface": true, "energy_eV": {"r2SCAN": 0.0, "HSE06": 0.0}, "electron_barrier_shift_eV": {"r2SCAN": 0.0, "HSE06": 0.0}}, {"relaxed_in": "r2SCAN", "place": "the interior of PtSi", "sort": "in place of Pt", "height_over_the_boundary_A": 6.9, "neighbours": "2 Si at 1.62 to 1.66 Å", "replaces_atom": 186, "moved_off_that_site_A": 1.1, "counts_as_the_interface": false, "energy_eV": {"r2SCAN": 1.15}}, {"relaxed_in": "r2SCAN", "place": "the interior of PtSi", "sort": "as an interstitial", "height_over_the_boundary_A": 7.6, "neighbours": "2 Pt at 1.72 to 1.77 Å", "counts_as_the_interface": false, "energy_eV": {"r2SCAN": 1.5, "HSE06": 1.58}}, {"relaxed_in": "r2SCAN", "place": "the interior of PtSi", "sort": "as an interstitial", "height_over_the_boundary_A": 8.0, "neighbours": "2 Pt at 1.71 to 1.76 Å", "counts_as_the_interface": false, "energy_eV": {"r2SCAN": 1.52}}, {"relaxed_in": "r2SCAN", "place": "the interior of PtSi", "sort": "in place of Si", "height_over_the_boundary_A": 8.9, "neighbours": "2 Pt at 1.75 to 1.80 Å", "replaces_atom": 188, "moved_off_that_site_A": 1.0, "counts_as_the_interface": false, "energy_eV": {"r2SCAN": 0.98}}], "change_in_an_electrons_potential_energy": {"about": "In r²SCAN, with the dopant on that lowest site: the median over the other atoms in slices of 4 Å, against the deep atoms of Si₀.₅Ge₀.₅.", "height_over_the_boundary_A": [-30, -26, -22, -18, -14, -10, -6, -2, 2, 6, 10, 14, 16], "eV": [0.0, 0.0, 0.0, 0.0, 0.0, 0.0, 0.0, 0.0, 0.0, 0.0, 0.0, 0.0, 0.0]}, "structures": {"about": "Cartesian positions in Å, both relaxed in r²SCAN. The doped one has the lowest site at the interface, and began from PET-MAD's relaxed structure. Atoms count from 1.", "cell": [[0.0, 6.7959, 0.0], [-11.7709, 0.0, 0.0], [0.0, 0.0, 61.7475]], "boundary_z": 38.76, "held_atoms": [1, 2, 3, 4, 13, 14, 15, 16, 25, 26, 27, 28, 37, 38, 39, 40, 41, 42, 176, 177, 178, 179, 180, 181, 182, 206, 207, 208, 209, 210, 211, 212], "clean": ["Si -7.854 4.576 8.062", "Ge -5.893 3.409 8.769", "Ge -5.893 1.084 8.037", "Si -7.854 6.786 8.863", "Si -7.854 0.024 11.219", "Ge -5.892 5.671 11.993", "Ge -5.892 3.356 11.210", "Si -7.854 2.242 12.037", "Si -7.854 2.278 14.404", "Ge -5.892 1.140 15.196", "Ge -5.892 5.618 14.432", "Si -7.854 4.494 15.240", "Si -3.931 4.576 8.062", "Ge -1.969 3.409 8.769", "Ge -1.969 1.083 8.037", "Si -3.931 6.786 8.863", "Si -3.931 0.023 11.219", "Ge -1.969 5.671 11.993", "Ge -1.969 3.355 11.210", "Si -3.930 2.242 12.037", "Si -3.930 2.278 14.404", "Ge -1.968 1.140 15.195", "Ge -1.968 5.618 14.432", "Si -3.930 4.493 15.240", "Si -0.007 4.576 8.062", "Ge -9.816 3.409 8.769", "Ge -9.816 1.084 8.037", "Si -0.007 6.786 8.863", "Si -0.007 0.023 11.219", "Ge -9.816 5.671 11.993", "Ge -9.816 3.356 11.210", "Si -0.007 2.242 12.037", "Si -0.007 2.278 14.404", "Ge -9.816 1.140 15.196", "Ge -9.816 5.619 14.432", "Si -0.007 4.494 15.240", "H -7.854 4.641 6.569", "H -5.893 1.019 6.500", "H -3.931 4.641 6.569", "H -1.969 1.018 6.500", "H -0.007 4.641 6.569", "H -9.816 1.019 6.500", "Si -7.854 4.532 17.609", "Ge -5.892 3.398 18.405", "Ge -5.892 1.085 17.635", "Si -7.854 6.752 18.439", "Si -7.854 -0.005 20.809", "Ge -5.891 5.659 21.606", "Ge -5.892 3.343 20.844", "Si -7.854 2.213 21.645", "Si -7.854 2.254 24.016", "Ge -5.893 1.121 24.814", "Ge -5.891 5.604 24.044", "Si -7.854 4.477 24.842", "Si -7.853 4.523 27.211", "Ge -5.899 3.386 28.009", "Ge -5.894 1.068 27.252", "Si -7.849 6.736 28.068", "Si -7.845 -0.014 30.446", "Ge -5.898 5.631 31.263", "Ge -5.906 3.335 30.444", "Si -7.850 2.208 31.285", "Si -3.930 4.532 17.609", "Ge -1.968 3.398 18.405", "Ge -1.968 1.084 17.634", "Si -3.930 6.751 18.438", "Si -3.929 -0.006 20.808", "Ge -1.968 5.657 21.607", "Ge -1.968 3.342 20.843", "Si -3.930 2.211 21.644", "Si -3.929 2.250 24.014", "Ge -1.968 1.116 24.816", "Ge -1.967 5.600 24.045", "Si -3.930 4.470 24.843", "Si -3.931 4.507 27.212", "Ge -1.967 3.374 28.006", "Ge -1.969 1.056 27.255", "Si -3.938 6.723 28.051", "Si -3.944 6.757 30.421", "Ge -1.980 5.621 31.206", "Ge -1.966 3.311 30.440", "Si -3.949 2.193 31.212", "Si -0.006 4.532 17.608", "Ge -9.816 3.399 18.405", "Ge -9.816 1.085 17.635", "Si -0.007 6.751 18.438", "Si -0.007 -0.006 20.808", "Ge -9.816 5.660 21.607", "Ge -9.816 3.343 20.844", "Si -0.006 2.211 21.646", "Si -0.006 2.249 24.017", "Ge -9.814 1.121 24.821", "Ge -9.816 5.605 24.045", "Si -0.004 4.470 24.844", "Si -0.003 4.507 27.214", "Ge -9.806 3.387 28.016", "Ge -9.813 1.067 27.263", "Si -0.004 6.722 28.055", "Si -0.003 6.757 30.427", "Ge -9.801 5.650 31.246", "Ge -9.798 3.339 30.454", "Si -11.755 2.190 31.221", "Si -7.850 2.257 33.671", "Ge -5.890 1.097 34.445", "Ge -5.905 5.563 33.723", "Si -7.873 4.464 34.576", "Si -7.914 4.539 36.992", "Ge -5.956 3.350 37.745", "Ge -5.921 1.030 36.895", "Si -7.843 6.758 37.891", "Si -3.959 2.225 33.565", "Ge -1.970 1.114 34.252", "Ge -1.990 5.553 33.642", "Si -3.939 4.395 34.492", "Si -3.932 4.398 36.889", "Ge -1.902 3.322 37.628", "Ge -1.961 1.072 36.637", "Si -3.877 6.669 37.469", "Si -11.741 2.234 33.576", "Ge -9.799 1.128 34.488", "Ge -9.799 5.607 33.693", "Si -0.001 4.449 34.399", "Si -0.008 4.486 36.742", "Ge -9.905 3.436 37.810", "Ge -9.781 1.110 36.959", "Si -0.038 6.722 37.483", "Pt -7.755 0.448 40.244", "Pt -10.556 3.574 40.267", "Si -6.250 2.445 39.964", "Si -9.883 1.358 40.743", "Si -0.754 0.326 39.660", "Pt -11.280 6.346 41.619", "Pt -8.204 2.859 41.761", "Pt -7.699 5.222 43.199", "Pt -10.613 1.952 43.205", "Si -7.028 1.000 42.718", "Si -9.966 6.095 43.669", "Si -0.170 3.830 42.171", "Si -9.011 5.330 40.990", "Si -8.962 3.426 44.146", "Si -1.027 2.683 39.804", "Si -4.226 1.508 40.842", "Si -3.055 6.623 39.643", "Pt -5.420 6.186 41.921", "Pt -2.454 2.870 41.784", "Pt -1.792 5.309 43.193", "Pt -4.739 1.972 43.246", "Si -1.153 0.999 42.650", "Si -4.054 6.104 43.799", "Si -5.930 3.814 42.037", "Si -3.398 5.009 41.252", "Si -3.075 3.454 44.205", "Pt -11.274 4.296 44.752", "Pt -8.361 0.800 44.724", "Pt -7.684 3.235 46.229", "Pt -10.638 6.717 46.215", "Si -7.031 5.805 45.659", "Si -9.972 4.111 46.779", "Si -0.159 1.723 45.207", "Pt -11.282 2.304 47.784", "Pt -8.352 5.669 47.686", "Pt -7.688 1.251 49.242", "Pt -10.631 4.773 49.236", "Si -7.029 3.868 48.692", "Si -9.972 2.131 49.801", "Si -0.178 6.551 48.251", "Si -9.008 1.433 47.203", "Pt -11.297 0.341 50.817", "Pt -8.349 3.678 50.706", "Pt -7.732 6.082 52.184", "Pt -10.649 2.753 52.195", "Si -7.046 1.884 51.743", "Si -10.035 0.145 52.968", "Si -0.156 4.613 51.324", "Si -9.042 6.282 50.208", "Pt -11.305 5.133 53.736", "Pt -8.362 1.652 53.694", "Pt -7.699 4.046 55.206", "Pt -10.642 0.730 55.248", "Si -7.050 6.643 54.684", "Si -0.183 2.535 54.258", "Si -9.011 4.249 53.172", "Pt -5.366 4.285 44.810", "Pt -2.452 0.822 44.763", "Pt -1.763 3.233 46.230", "Pt -4.768 6.756 46.216", "Si -1.122 5.810 45.688", "Si -4.068 4.094 46.810", "Si -6.085 1.747 45.236", "Pt -5.401 2.305 47.809", "Pt -2.479 5.678 47.696", "Pt -1.798 1.253 49.238", "Pt -4.749 4.767 49.237", "Si -1.133 3.873 48.690", "Si -4.081 2.125 49.811", "Si -6.065 6.549 48.261", "Si -3.110 1.440 47.202", "Pt -5.411 0.345 50.816", "Pt -2.456 3.672 50.703", "Pt -1.849 6.078 52.180", "Pt -4.766 2.759 52.197", "Si -1.157 1.880 51.747", "Si -4.148 0.144 52.966", "Si -6.045 4.616 51.324", "Si -3.156 6.281 50.203", "Pt -5.419 5.133 53.736", "Pt -2.477 1.652 53.694", "Pt -1.814 4.046 55.206", "Pt -4.756 0.730 55.248", "Si -1.165 6.643 54.684", "Si -6.068 2.535 54.258", "Si -3.125 4.249 53.172"], "doped": ["Si -7.854 4.576 8.058", "Ge -5.893 3.409 8.764", "Ge -5.892 1.084 8.033", "Si -7.854 6.786 8.858", "Si -7.856 0.026 11.215", "Ge -5.895 5.673 11.990", "Ge -5.895 3.358 11.206", "Si -7.857 2.245 12.033", "Si -7.858 2.282 14.401", "Ge -5.897 1.144 15.193", "Ge -5.897 5.622 14.429", "Si -7.859 4.498 15.237", "Si -3.931 4.576 8.057", "Ge -1.969 3.409 8.764", "Ge -1.969 1.083 8.033", "Si -3.931 6.786 8.858", "Si -3.933 0.025 11.215", "Ge -1.971 5.673 11.989", "Ge -1.971 3.358 11.206", "Si -3.933 2.244 12.033", "Si -3.935 2.282 14.400", "Ge -1.973 1.144 15.192", "Ge -1.973 5.622 14.428", "Si -3.935 4.498 15.237", "Si -0.007 4.576 8.057", "Ge -9.816 3.409 8.764", "Ge -9.816 1.084 8.033", "Si -0.007 6.786 8.858", "Si -0.009 0.026 11.215", "Ge -9.818 5.673 11.989", "Ge -9.818 3.358 11.206", "Si -0.009 2.244 12.033", "Si -0.011 2.282 14.400", "Ge -9.820 1.144 15.193", "Ge -9.820 5.623 14.429", "Si -0.011 4.498 15.236", "H -7.854 4.641 6.564", "H -5.893 1.019 6.496", "H -3.931 4.641 6.564", "H -1.969 1.018 6.495", "H -0.007 4.641 6.564", "H -9.816 1.019 6.496", "Si -7.860 4.538 17.606", "Ge -5.899 3.405 18.403", "Ge -5.898 1.090 17.633", "Si -7.861 6.758 18.436", "Si -7.862 0.003 20.807", "Ge -5.900 5.667 21.604", "Ge -5.901 3.351 20.842", "Si -7.863 2.221 21.644", "Si -7.865 2.264 24.015", "Ge -5.904 1.132 24.812", "Ge -5.902 5.614 24.042", "Si -7.865 4.487 24.841", "Si -7.866 4.534 27.209", "Ge -5.912 3.399 28.008", "Ge -5.907 1.080 27.251", "Si -7.862 6.747 28.066", "Si -7.860 -0.001 30.445", "Ge -5.912 5.646 31.264", "Ge -5.920 3.350 30.443", "Si -7.864 2.222 31.282", "Si -3.937 4.538 17.606", "Ge -1.975 3.404 18.402", "Ge -1.975 1.090 17.631", "Si -3.937 6.758 18.435", "Si -3.938 0.002 20.805", "Ge -1.977 5.665 21.604", "Ge -1.976 3.350 20.841", "Si -3.939 2.220 21.642", "Si -3.940 2.259 24.012", "Ge -1.980 1.126 24.814", "Ge -1.978 5.610 24.043", "Si -3.941 4.480 24.841", "Si -3.944 4.519 27.210", "Ge -1.981 3.386 28.004", "Ge -1.982 1.068 27.253", "Si -3.951 6.735 28.049", "Si -3.959 6.771 30.420", "Ge -1.995 5.634 31.206", "Ge -1.982 3.325 30.438", "Si -3.965 2.206 31.211", "Si -0.013 4.538 17.605", "Ge -9.823 3.405 18.403", "Ge -9.822 1.091 17.632", "Si -0.014 6.758 18.435", "Si -0.015 0.002 20.805", "Ge -9.825 5.668 21.605", "Ge -9.825 3.351 20.842", "Si -0.015 2.219 21.643", "Si -0.017 2.259 24.015", "Ge -9.825 1.131 24.820", "Ge -9.827 5.615 24.043", "Si -0.016 4.480 24.842", "Si -0.016 4.519 27.212", "Ge -9.819 3.398 28.015", "Ge -9.826 1.078 27.262", "Si -0.018 6.733 28.053", "Si -0.018 6.770 30.424", "Ge -9.817 5.663 31.242", "Ge -9.814 3.351 30.453", "Si -11.772 2.204 31.217", "Si -7.865 2.272 33.667", "Ge -5.907 1.114 34.452", "Ge -5.920 5.580 33.725", "Si -7.890 4.479 34.570", "Si -7.933 4.558 36.983", "Ge -5.976 3.379 37.752", "Ge -5.941 1.052 36.905", "Si -7.882 6.782 37.861", "Si -3.977 2.239 33.565", "Ge -1.989 1.127 34.254", "Ge -2.007 5.567 33.641", "Si -3.955 4.409 34.492", "Si -3.948 4.411 36.889", "Ge -1.918 3.334 37.631", "Ge -1.983 1.085 36.640", "Si -3.897 6.679 37.479", "Si -11.761 2.248 33.572", "Ge -9.818 1.144 34.475", "Ge -9.816 5.621 33.689", "Si -0.018 4.462 34.396", "Si -0.025 4.499 36.739", "Ge -9.922 3.453 37.806", "Ge -9.807 1.134 36.940", "Si -0.055 6.736 37.472", "Pt -7.694 0.387 40.243", "Pt -10.554 3.572 40.266", "Si -6.233 2.504 39.985", "Si -9.860 1.347 40.689", "Si -0.738 0.337 39.658", "Pt -11.264 6.347 41.617", "Pt -8.205 2.845 41.735", "Pt -7.684 5.208 43.252", "Pt -10.606 1.930 43.198", "Si -7.023 1.015 42.735", "Si -9.956 6.098 43.670", "Si -0.157 3.826 42.176", "Si -9.020 5.310 41.023", "Si -8.962 3.400 44.143", "Si -1.021 2.693 39.800", "Si -4.197 1.540 40.814", "Si -3.035 6.619 39.642", "Pt -5.420 6.200 41.878", "Pt -2.438 2.870 41.791", "Pt -1.792 5.303 43.191", "Pt -4.736 1.951 43.228", "Si -1.142 0.996 42.652", "Si -4.068 6.086 43.796", "Si -5.932 3.816 42.069", "Si -3.382 5.006 41.241", "Si -3.080 3.446 44.200", "Pt -11.272 4.292 44.734", "Pt -8.354 0.803 44.735", "Pt -7.681 3.223 46.230", "Pt -10.635 6.702 46.220", "Si -7.019 5.796 45.670", "Si -9.967 4.112 46.767", "Si -0.153 1.715 45.204", "Pt -11.278 2.313 47.774", "Pt -8.348 5.660 47.692", "Pt -7.685 1.245 49.240", "Pt -10.628 4.762 49.246", "Si -7.026 3.859 48.699", "Si -9.969 2.131 49.794", "Si -0.173 6.544 48.256", "Si -9.008 1.427 47.205", "Pt -11.295 0.339 50.803", "Pt -8.344 3.668 50.715", "Pt -7.730 6.082 52.182", "Pt -10.646 2.747 52.198", "Si -7.039 1.874 51.745", "Si -10.035 0.146 52.965", "Si -0.154 4.606 51.328", "Si -9.038 6.276 50.207", "Pt -11.305 5.133 53.736", "Pt -8.362 1.652 53.694", "Pt -7.699 4.046 55.206", "Pt -10.642 0.730 55.248", "Si -7.050 6.643 54.684", "Si -0.183 2.535 54.258", "Si -9.011 4.249 53.172", "Pt -5.363 4.250 44.827", "Pt -2.449 0.811 44.753", "Pt -1.760 3.231 46.216", "Pt -4.757 6.738 46.214", "Si -1.119 5.806 45.689", "Si -4.059 4.083 46.820", "Si -6.068 1.735 45.247", "Pt -5.397 2.298 47.815", "Pt -2.473 5.667 47.705", "Pt -1.790 1.256 49.227", "Pt -4.745 4.756 49.245", "Si -1.131 3.866 48.695", "Si -4.076 2.119 49.812", "Si -6.059 6.542 48.264", "Si -3.107 1.434 47.195", "Pt -5.406 0.337 50.810", "Pt -2.451 3.661 50.711", "Pt -1.845 6.077 52.173", "Pt -4.762 2.753 52.199", "Si -1.151 1.871 51.751", "Si -4.145 0.142 52.967", "Si -6.044 4.608 51.330", "Si -3.150 6.280 50.196", "Pt -5.419 5.133 53.736", "Pt -2.477 1.652 53.694", "Pt -1.814 4.046 55.206", "Pt -4.756 0.730 55.248", "Si -1.165 6.643 54.684", "Si -6.068 2.535 54.258", "Si -3.125 4.249 53.172", "H -6.240 -0.586 40.209"]}, "notes_on_the_results": {"warnings": ["In r²SCAN the Fermi level of the clean and doped cells lies at or past a band edge of Si₀.₅Ge₀.₅. Carriers then limit the shift, which depends on the method's gap and the slab's thickness.", "In HSE06 the Fermi level of the clean and doped cells lies at or past a band edge of Si₀.₅Ge₀.₅. Carriers then limit the shift, which depends on the method's gap and the slab's thickness.", "Inside PtSi, r²SCAN puts H 0.53 eV lower in place of Si, so the main value from there isn't counted from its lowest site."]}, "run_times": ["r²SCAN relaxation in our DFT code, 37 runs (212 to 213 atoms): 458 to 2,259 s each on 16 vCPUs (AMD EPYC).", "search of the dopant's sites with the learned potential PET-MAD (212 atoms): 1,549 s on 16 vCPUs (AMD EPYC).", "r²SCAN single point in our DFT code, 10 runs (2 to 213 atoms): 5 to 297 s each on 16 vCPUs (AMD EPYC).", "r²SCAN relaxation in our DFT code, 6 runs (213 to 425 atoms): 527 to 1,100 s each on 32 vCPUs (AMD EPYC).", "r²SCAN single point in our DFT code, 13 runs (212 to 213 atoms): 300 to 421 s each on 32 vCPUs (AMD EPYC, Intel Xeon).", "run in our DFT code that needed a larger machine, 2 runs (213 atoms): 493 to 584 s each on 16 vCPUs (AMD EPYC).", "HSE06 single point in our DFT code, 4 runs (212 to 213 atoms): 383 to 753 s each on 60 vCPUs (Intel Xeon).", "HSE06 single point in our DFT code, 4 runs (212 to 213 atoms): 141 to 175 s each on 32 vCPUs (AMD EPYC).", "r²SCAN single point in our DFT code, 4 runs (424 to 425 atoms): 284 to 688 s each on 60 vCPUs (AMD EPYC, Intel Xeon).", "r²SCAN band edges of a bulk crystal in our DFT code, 2 runs (4 atoms): 8 to 9 s each on 16 vCPUs (AMD EPYC).", "HSE06 band edges of a bulk crystal in our DFT code (4 atoms): 20 s on 16 vCPUs (AMD EPYC)."]}